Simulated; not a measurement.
{"formula": "KTlMn2Cl6", "space_group": "C2/c", "property": "band gap", "method": {"name": "HSE06, without phonons or spin–orbit coupling, but for the values that name the coupling", "program": "dft", "known_error": "In our tests on 44 magnetic insulators of 3d metals, HSE06 missed the measured gap, mostly an edge of absorption, by 0.7 eV on average, and was usually too wide."}, "notes": ["Excitations within a partly filled d shell can absorb light far below this gap.", "That is with the moments along c, and is only an estimate, since a magnet's band edges may be other states in the two methods.", "Coordinates of k are in the reciprocal axes of the conventional cell.", "The remaining notes are on the crystal's structure and ground state.", "r²SCAN+U+rVV10 can choose the wrong magnetic order, or give one to a crystal that really has none."], "caution": "The crystal's structure or ground state is in some doubt; see the notes after the results.", "structure": {"cell": {"a": 14.306, "b": 11.236, "c": 7.475, "beta": 104.71}, "sites": [["K", "4e", 0, 0.1043, 0.25], ["Tl", "4e", 0, 0.6788, 0.25], ["Mn", "8f", 0.2211, 0.4062, 0.2292], ["Cl", "8f", 0.1119, 0.1063, 0.6477], ["Cl", "8f", 0.153, 0.2253, 0.1102], ["Cl", "8f", 0.1507, 0.4503, 0.4894]], "relaxed_in": "r²SCAN+U+rVV10 (U = 1.7 eV on Mn)", "starting_structure": "a calculated one from the Alexandria database"}, "values": {"band_gap_eV": 5.41, "gap_type": "direct", "valence_top_at": "zone-boundary point k = (1, 0, 0)", "conduction_bottom_at": "zone-boundary point k = (1, 0, 0)", "least_direct_gap_eV": 5.41, "band_gap_with_spin_orbit_eV": 5.13, "sizes_of_the_largest_moments_within_atomic_spheres_μB": {"Mn": 4.33}}, "ground_state": {"method": "r²SCAN+U+rVV10", "program": "dft", "energy_above_hull_meV_per_atom": 90, "band_gap_eV": 4.71, "band_gap_with_spin_orbit_eV": 4.43, "magnetic_order": "antiferromagnetic"}, "notes_on_the_results": {"notes": ["The gap with spin–orbit coupling is HSE06's, less the 0.28 eV that the coupling takes from the gap in r²SCAN+U+rVV10 on this structure.", "The remaining notes are on the crystal's structure and ground state.", "The crystal's relaxation moved far from the starting structure."]}, "run_times": {"this_property": ["HSE06 single point with band energies (20 atoms, 12 k-points, bands at 3 k-points, spin-polarised): 2.5 min on 16 vCPUs (AMD EPYC)."]}}